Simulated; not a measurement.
{"material": "amorphous SiO₂/largely crystalline HfO₂ with an oxide layer of 50% Bi and 50% Ca", "family": "dipole layers between amorphous silica and largely crystalline hafnia", "design": {"dopant": "Ca", "codopant": "Bi", "share": 50}, "added_cations_1e14_per_cm2": {"Bi": 3.63, "Ca": 3.63}, "method": "Learned potentials made this structure. NEP89 quenched the two films, and PET-MAD relaxed them, and then, with every mass set to 25 u, melted the middle of the stack at 5000 K, held it at 3200 K for 4.5 ps, cooled it to 1400 K in 9 ps and then to 100 K, and relaxed it. r²SCAN at 500 eV (PAW, Γ point, dipole correction) then relaxed it for up to 12 steps, towards 0.12 eV/Å. Atoms tagged 0 stayed where the potentials put them, and those tagged 2 moved as one body. The undoped stacks' and crystalline oxides' values were calculated beforehand in the DFT code, with the same PAW files. A threshold shift is the vacuum step of a blank, which is the same stack with a layer of HfO₂, less this stack's.", "check_against_measurements": "This method missed its check: for six elements, differences between mean shifts were 0.32 V off, where 0.25 was allowed and predicting no change gives 0.44. That supports a large change's direction, and not its size. The other quantities are unchecked. No measured shift was compared for Bi. No measured shift was compared for Ca.", "limits": "There is no silicon channel, gate metal or fixed charge, and the layer was put at the interface by hand. The potentials have no explicit long-range electrostatics. PET-MAD's energies favour large dipoles more than r²SCAN's do, so it probably exaggerates differences between layers. The slab's free faces can set its gap. The melt's height is fixed by an assumed volume for each oxide, which the added thickness mostly repeats.", "note": "This is one small glass. Its step scatters from glass to glass by 0.6 to 1.2 V, depending on the layer, so only the mean of many is a prediction. A state's shares are as the DFT code divides it among the atoms, and another division would give other shares.", "zero_of_the_shifts": "The blank only adds HfO₂ to HfO₂, which should shift nothing, yet its vacuum step lies 0.26 ± 0.05 V from that of the stack with no layer, for an unknown cause. So the zero of these shifts is unsure by about that much, and those from the blank were mostly more negative than the measured ones.", "threshold_shift_of_all_cells_V": {"mean": -0.897, "standard_error": 0.081, "cells": 127, "mean_from_the_stack_with_no_layer": -0.626}, "r2SCAN": {"vacuum_step_hafnia_less_silica_eV": -0.226, "slab_gap_eV": 3.464, "highest_filled_state_shares": {"O": 0.94, "Si": 0.0, "Hf": 0.04, "Ca": 0.0, "Bi": 0.02}, "lowest_empty_state_shares": {"O": 0.45, "Si": 0.03, "Hf": 0.03, "Ca": 0.02, "Bi": 0.47}, "threshold_shift_V": -1.126, "largest_force_left_eV_per_angstrom": 0.138, "dopants": {"Bi": {"effective_coordination_number": 4.21, "oxygen_bond_angstrom": 2.216, "share_of_its_oxygens_on_Si": 0.25, "share_of_its_oxygens_on_Hf": 0.69}, "Ca": {"effective_coordination_number": 5.32, "oxygen_bond_angstrom": 2.326, "share_of_its_oxygens_on_Si": 0.37, "share_of_its_oxygens_on_Hf": 0.68}}, "Si_O_Si_bridges": 43, "oxygens_on_one_Si": 10, "O_O_bonds": 0}, "structure_from_the_learned_potentials": {"cell_angstrom": [10.5, 10.5, 29.0], "elements": "O O O O Si O O Si O Si O Si O O O O O Si Si O O Si Si Si O Si O O O Si O O O Si Si O O O Si O Si O O Si O Si O O Si O O O O O Si O O O O O O Si O Si Si O O O Si O O Si O O Hf O O O O O Hf O Hf Hf O O O Hf Hf O Hf Hf O O Hf Hf O O O O O O O O O Hf O O Hf Hf O O O O O O O Hf O O O Hf Hf Hf O Hf Hf O O O Hf O O O Hf O O O Hf O Hf O Hf O O O Ca Bi O O O O O Bi O Ca Ca O Bi O Ca Bi", "tags": "111010101100111010101010011111110101000001110000000000011001110011110001112212122212112122222111111122121221212212112121112111222212211221112122111111111111111111", "positions_angstrom": [[2.165, 2.882, 12.377], [7.953, 8.143, 9.944], [10.026, 2.208, 12.183], [5.884, 2.443, 5.572], [1.042, 1.928, 11.682], [0.564, 1.267, 5.486], [7.647, 3.167, 12.076], [8.22, 1.629, 8.372], [8.833, 5.878, 9.13], [4.173, 5.062, 10.408], [4.979, 0.571, 7.337], [3.121, 4.092, 7.754], [5.729, 1.111, 9.795], [0.804, 6.528, 9.575], [1.62, 8.442, 12.48], [8.508, 2.124, 5.332], [9.55, 6.766, 11.544], [9.2, 8.319, 5.949], [1.477, 7.969, 9.096], [8.0, 7.351, 5.343], [4.981, 3.639, 10.508], [5.835, 0.018, 8.59], [8.571, 8.1, 11.502], [1.862, 1.843, 8.849], [3.276, 1.653, 5.703], [4.454, 7.682, 9.157], [8.553, 2.106, 9.881], [3.204, 4.933, 9.122], [2.164, 4.928, 14.155], [3.044, 4.173, 13.021], [9.91, 4.313, 10.781], [3.284, 5.211, 11.758], [7.012, 6.582, 7.62], [9.974, 5.847, 10.255], [3.934, 6.487, 6.241], [2.988, 8.062, 9.705], [9.583, 1.3, 7.568], [5.411, 6.386, 5.547], [4.66, 1.943, 6.521], [0.157, 7.94, 5.3], [6.974, 6.236, 6.018], [0.77, 9.165, 9.948], [3.232, 1.758, 9.764], [8.992, 3.004, 11.177], [1.915, 0.639, 7.757], [9.534, 1.0, 5.965], [1.792, 3.168, 7.886], [2.84, 7.321, 5.382], [8.152, 7.243, 8.58], [7.395, 0.229, 8.184], [2.162, 9.77, 5.496], [4.149, 7.168, 7.683], [7.429, 4.682, 5.7], [3.195, 5.057, 6.466], [1.643, 8.293, 5.879], [3.809, 0.12, 16.077], [5.02, 6.457, 10.116], [9.048, 9.944, 5.698], [7.467, 2.858, 7.614], [7.472, 8.088, 12.65], [0.433, 0.689, 19.714], [4.62, 2.038, 10.542], [4.41, 3.12, 7.611], [1.981, 0.748, 6.112], [2.418, 9.927, 16.589], [0.809, 1.956, 10.054], [5.399, 9.021, 9.059], [1.39, 0.368, 12.036], [7.337, 3.072, 6.006], [9.196, 7.953, 7.552], [1.437, 8.235, 7.476], [0.722, 9.396, 11.57], [0.425, 5.821, 19.461], [1.674, 0.574, 17.51], [2.142, 0.487, 23.272], [0.39, 6.885, 23.697], [7.404, 0.604, 19.964], [2.146, 9.734, 21.688], [2.509, 5.907, 17.726], [5.643, 9.741, 21.685], [9.141, 0.488, 23.27], [5.643, 7.214, 21.886], [9.169, 9.98, 19.545], [5.642, 0.491, 23.269], [3.891, 5.882, 19.915], [6.931, 4.868, 15.177], [5.642, 1.964, 21.879], [7.419, 2.033, 18.513], [7.393, 8.328, 22.168], [7.393, 4.445, 23.642], [5.642, 5.74, 23.273], [0.394, 3.073, 22.17], [3.894, 4.444, 23.645], [7.072, 7.755, 15.989], [7.315, 7.348, 18.236], [0.259, 2.167, 18.189], [5.506, 8.71, 17.949], [5.918, 0.791, 17.931], [8.921, 8.682, 18.033], [3.708, 3.573, 16.145], [0.392, 4.443, 23.642], [9.143, 7.209, 21.876], [5.563, 6.148, 17.987], [7.396, 6.888, 23.695], [7.267, 8.554, 19.967], [7.393, 3.077, 22.168], [2.142, 7.206, 21.882], [0.434, 5.924, 15.919], [3.891, 8.326, 22.172], [9.121, 4.799, 19.579], [7.393, 9.695, 23.643], [0.391, 9.693, 23.639], [7.333, 3.345, 20.067], [2.142, 1.956, 21.881], [3.804, 0.527, 19.602], [3.897, 8.53, 20.054], [3.89, 6.886, 23.7], [5.64, 4.66, 19.495], [9.144, 1.959, 21.881], [2.002, 3.354, 18.119], [3.968, 3.394, 19.966], [2.211, 4.681, 19.598], [3.892, 3.077, 22.17], [1.872, 4.41, 16.249], [8.899, 6.065, 17.811], [2.078, 9.999, 19.59], [2.142, 5.737, 23.274], [5.642, 4.492, 21.687], [3.892, 1.636, 23.696], [3.894, 9.694, 23.646], [5.519, 3.55, 15.338], [7.391, 1.638, 23.694], [9.14, 9.737, 21.685], [2.601, 8.811, 17.822], [5.601, 10.033, 19.589], [9.143, 4.486, 21.684], [0.392, 1.634, 23.7], [0.312, 3.347, 20.008], [3.946, 7.242, 18.458], [7.359, 5.866, 19.752], [9.142, 5.739, 23.268], [9.017, 3.429, 18.082], [0.393, 8.322, 22.168], [2.145, 4.485, 21.689], [1.758, 9.166, 15.332], [4.735, 1.46, 12.073], [3.932, 2.066, 17.944], [6.792, 1.321, 12.745], [4.507, 3.832, 13.606], [6.313, 1.815, 14.708], [0.43, 8.651, 19.97], [4.938, 8.729, 14.361], [6.001, 3.421, 17.76], [6.293, 7.008, 14.183], [0.383, 3.099, 16.237], [9.044, 4.575, 16.06], [1.28, 7.12, 14.213], [9.066, 0.924, 17.989], [5.939, 9.824, 16.033], [9.598, 9.354, 11.835], [3.144, 9.95, 13.619], [0.244, 7.265, 17.81]]}, "structure_after_r2SCAN": {"cell_angstrom": [10.5, 10.5, 29.0], "elements": "O O O O Si O O Si O Si O Si O O O O O Si Si O O Si Si Si O Si O O O Si O O O Si Si O O O Si O Si O O Si O Si O O Si O O O O O Si O O O O O O Si O Si Si O O O Si O O Si O O Hf O O O O O Hf O Hf Hf O O O Hf Hf O Hf Hf O O Hf Hf O O O O O O O O O Hf O O Hf Hf O O O O O O O Hf O O O Hf Hf Hf O Hf Hf O O O Hf O O O Hf O O O Hf O Hf O Hf O O O Ca Bi O O O O O Bi O Ca Ca O Bi O Ca Bi", "tags": "111010101100111010101010011111110101000001110000000000011001110011110001112212122212112122222111111122121221212212112121112111222212211221112122111111111111111111", "positions_angstrom": [[2.05, 2.802, 12.221], [7.832, 8.136, 9.891], [9.923, 2.169, 12.13], [5.884, 2.443, 5.572], [0.914, 1.848, 11.6], [0.564, 1.267, 5.486], [7.599, 3.257, 12.093], [8.22, 1.629, 8.372], [8.817, 5.882, 9.139], [4.072, 5.109, 10.378], [4.979, 0.571, 7.337], [3.121, 4.092, 7.754], [5.7, 1.14, 9.769], [0.747, 6.574, 9.622], [1.274, 8.26, 12.166], [8.508, 2.124, 5.332], [9.389, 6.793, 11.563], [9.2, 8.319, 5.949], [1.406, 8.001, 9.088], [8.0, 7.351, 5.343], [4.924, 3.715, 10.469], [5.835, 0.018, 8.59], [8.356, 8.119, 11.465], [1.862, 1.843, 8.849], [3.276, 1.653, 5.703], [4.387, 7.723, 9.158], [8.494, 2.154, 9.875], [3.169, 5.0, 9.054], [1.64, 4.881, 13.812], [2.725, 4.201, 12.834], [9.88, 4.348, 10.832], [3.007, 5.233, 11.581], [7.012, 6.582, 7.62], [9.924, 5.878, 10.292], [3.934, 6.487, 6.241], [2.92, 8.151, 9.676], [9.583, 1.3, 7.568], [5.411, 6.386, 5.547], [4.66, 1.943, 6.521], [0.157, 7.94, 5.3], [6.974, 6.236, 6.018], [0.579, 9.218, 9.776], [3.208, 1.79, 9.779], [8.922, 3.047, 11.177], [1.915, 0.639, 7.757], [9.534, 1.0, 5.965], [1.792, 3.168, 7.886], [2.84, 7.321, 5.382], [8.152, 7.243, 8.58], [7.395, 0.229, 8.184], [2.162, 9.77, 5.496], [4.149, 7.168, 7.683], [7.429, 4.682, 5.7], [3.195, 5.057, 6.466], [1.643, 8.293, 5.879], [3.054, -0.27, 15.606], [4.922, 6.514, 10.153], [9.048, 9.944, 5.698], [7.467, 2.858, 7.614], [7.236, 8.093, 12.572], [-0.358, 0.364, 19.199], [4.616, 2.099, 10.524], [4.41, 3.12, 7.611], [1.981, 0.748, 6.112], [1.631, 9.603, 16.126], [0.73, 1.892, 9.975], [5.36, 9.04, 9.057], [1.198, 0.274, 11.934], [7.337, 3.072, 6.006], [9.196, 7.953, 7.552], [1.437, 8.235, 7.476], [0.457, 9.374, 11.396], [-0.37, 5.488, 18.975], [0.909, 0.277, 17.01], [1.32, 0.148, 22.765], [-0.433, 6.546, 23.19], [6.614, 0.271, 19.458], [1.323, 9.395, 21.181], [1.728, 5.582, 17.231], [4.82, 9.402, 21.178], [8.319, 0.149, 22.763], [4.82, 6.875, 21.378], [8.393, 9.664, 19.055], [4.82, 0.152, 22.762], [3.078, 5.566, 19.429], [6.262, 4.903, 15.06], [4.82, 1.625, 21.372], [6.637, 1.681, 18.011], [6.571, 7.989, 21.661], [6.57, 4.106, 23.134], [4.82, 5.401, 22.766], [-0.429, 2.734, 21.663], [3.071, 4.106, 23.138], [6.44, 7.54, 15.592], [6.534, 6.993, 17.759], [-0.531, 1.846, 17.664], [4.714, 8.385, 17.424], [5.115, 0.468, 17.44], [8.134, 8.34, 17.587], [2.957, 3.219, 15.642], [-0.43, 4.104, 23.135], [8.32, 6.87, 21.369], [4.751, 5.809, 17.486], [6.573, 6.549, 23.188], [6.411, 8.208, 19.463], [6.571, 2.738, 21.661], [1.32, 6.867, 21.375], [-0.343, 5.584, 15.418], [3.069, 7.987, 21.665], [8.322, 4.447, 19.076], [6.57, 9.356, 23.136], [-0.432, 9.354, 23.132], [6.538, 3.0, 19.558], [1.32, 1.617, 21.374], [3.0, 0.194, 19.115], [3.109, 8.199, 19.548], [3.068, 6.547, 23.193], [4.821, 4.349, 19.048], [8.321, 1.62, 21.374], [1.211, 3.036, 17.632], [3.155, 3.064, 19.464], [1.406, 4.357, 19.113], [3.069, 2.738, 21.663], [1.143, 4.109, 15.773], [8.129, 5.727, 17.341], [1.281, 9.672, 19.11], [1.32, 5.398, 22.767], [4.819, 4.153, 21.18], [3.069, 1.297, 23.189], [3.071, 9.356, 23.138], [4.933, 3.5, 15.258], [6.569, 1.299, 23.187], [8.318, 9.398, 21.178], [1.81, 8.492, 17.35], [4.799, 9.7, 19.1], [8.321, 4.147, 21.177], [-0.43, 1.296, 23.193], [-0.513, 3.007, 19.49], [3.144, 6.912, 17.959], [6.556, 5.521, 19.262], [8.32, 5.4, 22.761], [8.219, 3.091, 17.552], [-0.429, 7.984, 21.66], [1.322, 4.146, 21.182], [0.954, 8.86, 14.88], [4.762, 1.577, 12.057], [3.101, 1.71, 17.438], [6.741, 1.405, 12.81], [4.187, 4.014, 13.448], [6.153, 2.004, 14.692], [-0.369, 8.321, 19.466], [4.283, 8.177, 14.086], [5.182, 3.125, 17.336], [5.837, 6.694, 13.759], [-0.341, 2.766, 15.715], [8.354, 4.218, 15.556], [0.443, 6.886, 13.745], [8.279, 0.581, 17.482], [5.263, 9.449, 15.602], [9.351, 9.408, 11.699], [2.661, 9.528, 13.399], [-0.558, 6.944, 17.334]]}, "run_times": ["melt and quench of 2 cells with the learned potential PET-MAD, 64 runs (162 atoms): 3,067 to 6,773 s each on 4 vCPUs (AMD EPYC, Intel Xeon).", "r²SCAN relaxation, 128 runs (162 atoms): 112 to 903 s each on 16 vCPUs (AMD EPYC, Intel Xeon).", "HSE06 single point, 4 runs (162 atoms): 463 to 796 s each on 16 vCPUs (AMD EPYC)."]}